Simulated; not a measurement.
{"formula": "CrZrF6", "space_group": "I4/mmm", "property": "electric field gradients and quadrupole couplings", "method": {"name": "r²SCAN+U (U = 1 eV on Cr)", "program": "dft", "known_error": "In our tests on 74 crystals, none a known magnet or with a U, 83 quadrupole couplings lay typically 10% from the measured ones, but small ones can be far off, and in four salts with nearly degenerate d orbitals Fe's Mössbauer splittings were mostly 1.6 to 3 times too large."}, "notes": ["The gradients are for atoms at rest. Vzz is the tensor's principal value of largest size. A coupling is the size of eQVzz/h, for the isotope's tabulated quadrupole moment Q (Stone, IAEA, INDC(NDS)-0833, 2021). A site's number counts its element's sites in the structure's order.", "The gradients are those of the magnetic state, whose order, uneven filling of the orbitals or slight distortion can give a site a gradient or an asymmetry that the structure's symmetry forbids. Where it makes a site's atoms differ, the largest is given. An NQR line leaves out the hyperfine field of that order, which would split it.", "The remaining notes are on the crystal's structure and ground state.", "In our tests on five chlorides and bromides, the gap in r²SCAN with a U was up to 1.5 eV too narrow. We have tested no fluoride, whose gap may be several eV too narrow.", "r²SCAN+U can choose the wrong magnetic order, or give one to a crystal that really has none.", "With a U, an order of the d orbitals can distort a crystal far more than it really does."], "caution": "The crystal's structure or ground state is in some doubt; see the notes after the results.", "values": {"sites": {"Cr": {"Vzz_1e21_V_per_m2": -8.83, "asymmetry": 0.0, "Vzz_axis": "along c", "isotope": "53Cr", "quadrupole_coupling_size_MHz": 32.0, "highest_NQR_line_MHz": 16.0}, "Zr": {"Vzz_1e21_V_per_m2": -7.25, "asymmetry": 0.0, "isotope": "91Zr", "quadrupole_coupling_size_MHz": 30.9, "highest_NQR_line_MHz": 9.26}, "F1": {"Vzz_1e21_V_per_m2": 4.09, "asymmetry": 0.0}, "F2": {"Vzz_1e21_V_per_m2": 7.81, "asymmetry": 0.08}}}, "structure": {"cell": {"a": 5.701, "c": 8.592}, "sites": [["Cr", "2a", 0, 0, 0], ["Zr", "2b", 0, 0, 0.5], ["F", "4e", 0, 0, 0.2689], ["F", "8h", 0.2484, 0.2484, 0]], "relaxed_in": "r²SCAN+U (U = 1 eV on Cr)", "starting_structure": "a calculated one from the Materials Project"}, "ground_state": {"method": "r²SCAN+U", "program": "dft", "energy_above_hull_meV_per_atom": 37, "magnetic_order": "antiferromagnetic"}, "notes_on_the_results": {"notes": ["By Löwdin's projections, Cr's d orbitals hold 4.33 electrons, and dxy + dx²−y² − (dxz + dyz)/2 − dz² is −0.76, with z along the axis of Vzz. These counts move charge from anions to cations, so they compare only between sites with like neighbours, and to about 0.03 electron. A positive imbalance makes Vzz more positive, but uneven p orbitals, which aren't counted, often outweigh it.", "The remaining notes are on the crystal's structure and ground state.", "The crystal's relaxation began in space group Fm-3m with 8 atoms in the primitive cell, and didn't keep that symmetry.", "The lowest calculated mixture of competing phases rests on the fitted energy of Cr, with which that metal's compounds are usually off by 0.1 eV for each of its atoms, and seldom by over 0.3. Alloys and other metal-rich compounds of Cr are left out in r²SCAN+U, and one of them might lower the mixture.", "The electrons with a U may settle in several states, and this is the lowest that a search found in this cell."]}, "run_times": {"this_property": ["r²SCAN+U single point with electric field gradients (16 atoms, 256 k-points, spin-polarised): 28 s on 16 vCPUs (AMD EPYC).", "r²SCAN+U single point (16 atoms, 256 k-points, spin-polarised): 25 s on 16 vCPUs (AMD EPYC).", "Together these used 14 vCPU-minutes."]}}